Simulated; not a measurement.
{"formula": "AgRh2Se4", "space_group": "Fd-3m", "property": "band gap", "method": {"name": "HSE06, without phonons or spin–orbit coupling", "program": "dft", "known_error": "In our tests HSE06 closed several narrow gaps, of up to 0.3 eV, and an optical one of 0.75 eV. A zero can also be false where the real crystal has a lower symmetry."}, "notes": ["The calculation keeps the crystal's symmetry, so it could miss a gap that needs orbitals or charges to order, or atoms to pair."], "structure": {"origin_choice": 2, "cell": {"a": 10.58}, "sites": [["Ag", "8a", 0.125, 0.125, 0.125], ["Rh", "16d", 0.5, 0.5, 0.5], ["Se", "32e", 0.2654, 0.2654, 0.2654]], "relaxed_in": "r²SCAN", "starting_structure": "a calculated one from the Open Quantum Materials Database"}, "values": {"band_gap_eV": 0.0}, "ground_state": {"method": "r²SCAN", "program": "dft", "energy_above_hull_meV_per_atom": 6, "band_gap_eV": 0.0, "magnetic_order": "none"}, "run_times": {"this_property": ["HSE06 single point with band energies (14 atoms, 4×4×4 k-mesh, bands at 4 k-points): 63 s on 16 vCPUs (Intel Xeon).", "HSE06 single point (14 atoms, 4×4×4 k-mesh): 25 s on 16 vCPUs (Intel Xeon).", "Together these used 23 vCPU-minutes."]}}